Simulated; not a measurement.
{"formula": "Ba3Rh4Zn2", "space_group": "C2/m", "property": "Bader charges", "method": {"name": "r²SCAN, with Bader's analysis of the density", "program": "our DFT code", "known_error": "In our tests on over 100 crystals, our DFT code's and VASP's mean charges of an element differed by 0.01 e in the median, and by about 0.3 e at most, in perchlorates, where our DFT code's match a calculation with all the electrons."}, "notes": ["Sites are numbered by element in the order of the structure's list, and are given only where an element's atoms differ by 0.05 e or more.", "A Bader charge is not an oxidation state: in a salt it's usually smaller, and in an alloy it also counts how the atoms share the space.", "Our own script averages the atoms' charges, and gives any maximum of the density on a bond between two like atoms of a non-metal or metalloid to those atoms.", "Electrons between the atoms, as in an electride, count as an atom's unless the density has a maximum there."], "structure": {"cell": {"a": 11.365, "b": 4.379, "c": 8.793, "beta": 100.58}, "sites": [["Ba", "2a", 0, 0, 0], ["Ba", "4i", 0.3757, 0, 0.6191], ["Rh", "4i", 0.088, 0, 0.6446], ["Rh", "4i", 0.2433, 0, 0.9242], ["Zn", "4i", 0.3295, 0, 0.218]], "relaxed_in": "r²SCAN", "starting_structure": "a calculated one from the Alexandria database"}, "values": {"mean_charges_e": {"Ba": 1.14, "Rh": -0.87, "Zn": 0.03}, "charges_of_unlike_sites_e": {"Ba1": 1.19, "Ba2": 1.11, "Rh1": -1.04, "Rh2": -0.69}, "mean_basin_volumes_Å3": {"Ba": 27.4, "Rh": 24.1, "Zn": 18.3}}, "ground_state": {"method": "r²SCAN", "program": "our DFT code", "energy_above_hull_meV_per_atom": 9, "magnetic_order": "none"}, "run_times": {"this_property": ["Our DFT code, r²SCAN single point with Bader charges (9 atoms, 450 k-points): 15 s on 16 vCPUs (AMD EPYC)."]}}